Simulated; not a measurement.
{"formula": "KAgCdS2", "space_group": "P2/c", "property": "refractive index and optical absorption", "method": {"name": "r²SCAN+rVV10 by independent particles, moved to HSE06's gap, without excitons, local fields, phonons or spin–orbit coupling", "program": "dft", "known_error": "In our tests on 54 crystals with direct gaps over 1.2 eV, it missed the refractive index measured below the gap by 3% on average, while Abbe numbers were about a quarter too high, and absorption near the edge was often only half the measured."}, "notes": ["The onsets share the error of HSE06's gap. In our tests on 80 compounds of Cu or Ag, HSE06 missed the measured gap by 0.35 eV on average, and was usually too narrow.", "The remaining notes are on the crystal's structure and ground state.", "r²SCAN+rVV10 puts Cu's and Ag's filled d levels too high, so such a compound's gap is typically 0.6 to 1.1 eV too narrow, and can close."], "structure": {"cell": {"a": 7.086, "b": 5.427, "c": 6.866, "beta": 104.84}, "sites": [["K", "2e", 0, 0.2901, 0.25], ["Ag", "2b", 0.5, 0.5, 0], ["Cd", "2f", 0.5, 0.9949, 0.25], ["S", "4g", 0.2582, 0.1941, 0.9387]], "relaxed_in": "r²SCAN+rVV10", "starting_structure": "a calculated one from the Alexandria database"}, "values": {"refractive_index_at_long_wavelengths": 2.2, "electronic_permittivity": 4.85, "refractive_index_at_589_nm": 2.31, "refractive_index_at_589_nm_by_polarisation": {"along b": 2.28, "at 3° from a": 2.31, "nearly perpendicular to the ab plane": 2.35}, "birefringence_at_long_wavelengths": 0.048, "birefringence_at_589_nm": 0.075, "abbe_number": 14, "onset_of_direct_absorption_at_1_per_μm_eV": 3.58, "onset_above_band_gap_eV": 0.6, "onset_of_direct_absorption_at_10_per_μm_eV": 3.96, "direct_absorption_at_589_nm_per_μm": 0, "efficiency_of_an_ideal_solar_cell_0.5_μm_thick_by_direct_absorption_percent": 0.8}, "ground_state": {"method": "r²SCAN+rVV10", "program": "dft", "energy_above_hull_meV_per_atom": 27, "magnetic_order": "none"}, "notes_on_the_results": {"notes": ["Every transition is moved up by 0.65 eV, which makes the least direct gap 3.42 eV, as in HSE06. The band gap in HSE06 is 2.98 eV, and without phonons nothing is absorbed between the two.", "The transition across r²SCAN+rVV10's least direct gap, at Γ, is forbidden or nearly so: its Kane energy 2|p|²/m is under 0.01 eV. The first transition at that point whose mean Kane energy is 1 eV or more lies 0.26 eV higher.", "Some polarisation reaches 1 per μm at 3.54 eV, and at 3.77 eV all of them do, a spread of 0.23 eV. The first polarisation lies at 52° from c and the last at 34° from a, 87° apart.", "Up to 10 eV, the mean ε₂, smoothed by 0.1 eV, has a peak of 8.0 at 5.6 eV.", "Sunlight (AM1.5G) offers 2.0 mA/cm² above the band gap of 2.98 eV, of which a film 500 nm thick on a mirror, with no reflection at its front, absorbs 0.3 by direct transitions. With only the radiative loss of a perfect absorber with that gap, a film's efficiency would be 0.8%. With so indirect a gap a real film also absorbs with a phonon's help, as silicon does, and could be far more efficient."]}, "run_times": {"this_property": ["HSE06 single point with band energies (10 atoms, 50 k-points, bands at 6 k-points): 40 s on 16 vCPUs (Intel Xeon).", "r²SCAN+rVV10 single point with independent-particle optics (10 atoms, 60 k-points, 30-point k-mesh for the optics, 107 bands, k·p interpolation between the k-points): 46 s on 4 vCPUs (Intel Xeon).", "r²SCAN+rVV10 single point with independent-particle optics (10 atoms, 60 k-points, 1 k-point for the optics, 21 empty bands): 41 s on 4 vCPUs (Intel Xeon).", "Together these used 16 vCPU-minutes."]}}